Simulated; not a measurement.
{"formula": "C30H32N2O8", "space_group": "P-1", "property": "electric field gradients and quadrupole couplings", "method": {"name": "r²SCAN+rVV10", "program": "dft", "known_error": "In our tests on 74 crystals, 83 quadrupole couplings of various elements lay typically 10% from the measured ones, and within 25% four times in five, though small ones can be far off."}, "notes": ["The gradients are for atoms at rest. Vzz is the tensor's principal value of largest size. A coupling is the size of eQVzz/h, for the isotope's tabulated quadrupole moment Q (Stone, IAEA, INDC(NDS)-0833, 2021). A site's number counts its element's sites in the structure's order.", "Our tests had no ²H, and no ¹⁴N in a molecule. Where water or a CH₃, NH₃ or NH₄ group turns, a measured coupling is an average, and can be far smaller.", "The remaining notes are on the crystal's structure and ground state.", "In a crystal of molecules, the gap in r²SCAN+rVV10 was typically 35 to 45% narrower than by G₀W₀ in our tests."], "caution": "Some of these results are doubtful; see the notes after them.", "structure": {"cell": {"a": 7.81, "b": 9.05, "c": 9.669, "alpha": 106.8, "beta": 103.98, "gamma": 89.08}, "sites": [["C", "2i", 0.0281, 0.0131, 0.0795], ["C", "2i", 0.0634, 0.9435, 0.2884], ["C", "2i", 0.116, 0.14, 0.2015], ["C", "2i", 0.1355, 0.0929, 0.3341], ["C", "2i", 0.1563, 0.3282, 0.5514], ["C", "2i", 0.194, 0.2808, 0.1933], ["C", "2i", 0.1992, 0.1769, 0.4929], ["C", "2i", 0.2107, 0.4, 0.705], ["C", "2i", 0.2367, 0.6285, 0.9076], ["C", "2i", 0.2962, 0.6298, 0.3598], ["C", "2i", 0.2927, 0.0956, 0.5883], ["C", "2i", 0.301, 0.32, 0.8007], ["C", "2i", 0.3391, 0.1667, 0.7412], ["C", "2i", 0.4037, 0.492, 0.3153], ["C", "2i", 0.4346, 0.9322, 0.7888], ["H", "2i", 0.0453, 0.8695, 0.354], ["H", "2i", 0.0602, 0.2062, 0.9293], ["H", "2i", 0.0819, 0.3912, 0.4793], ["H", "2i", 0.1672, 0.6155, 0.2808], ["H", "2i", 0.1794, 0.576, 0.976], ["H", "2i", 0.1979, 0.7468, 0.9226], ["H", "2i", 0.2759, 0.6457, 0.4711], ["H", "2i", 0.3247, -0.0219, 0.5412], ["H", "2i", 0.3365, 0.3703, 0.9203], ["H", "2i", 0.3665, 0.7334, 0.3604], ["H", "2i", 0.3808, 0.6285, 0.9404], ["H", "2i", 0.3031, 0.8738, 0.7367], ["H", "2i", 0.4242, 0.4768, 0.2047], ["H", "2i", 0.5033, 0.1046, 0.1139], ["H", "2i", 0.4833, 0.0958, 0.2911], ["H", "2i", 0.4684, 0.4978, 0.6057], ["O", "2i", 0.1597, 0.3333, 0.0861], ["O", "2i", 0.171, 0.5502, 0.7527], ["O", "2i", 0.3187, 0.3513, 0.3162], ["O", "2i", 0.4209, 0.0952, 0.843], ["N", "2i", -0.0019, 0.1015, 0.8616]], "relaxed_in": "r²SCAN+rVV10", "starting_structure": "a measured one from the Crystallography Open Database"}, "values": {"sites": {"C1": {"Vzz_1e21_V_per_m2": -1.39, "asymmetry": 0.15}, "C2": {"Vzz_1e21_V_per_m2": -2.29, "asymmetry": 0.06}, "C3": {"Vzz_1e21_V_per_m2": 0.32, "asymmetry": 0.24}, "C4": {"Vzz_1e21_V_per_m2": 1.4, "asymmetry": 0.62}, "C5": {"Vzz_1e21_V_per_m2": 1.33, "asymmetry": 0.26}, "C6": {"Vzz_1e21_V_per_m2": -3.2, "asymmetry": 0.9}, "C7": {"Vzz_1e21_V_per_m2": 2.67, "asymmetry": 0.44}, "C8": {"Vzz_1e21_V_per_m2": -3.58, "asymmetry": 0.09}, "C9": {"Vzz_1e21_V_per_m2": 4.53, "asymmetry": 0.09}, "C10": {"Vzz_1e21_V_per_m2": 0.67, "asymmetry": 0.18}, "C11": {"Vzz_1e21_V_per_m2": 1.09, "asymmetry": 0.02}, "C12": {"Vzz_1e21_V_per_m2": 0.97, "asymmetry": 0.14}, "C13": {"Vzz_1e21_V_per_m2": -3.55, "asymmetry": 0.09}, "C14": {"Vzz_1e21_V_per_m2": 4.96, "asymmetry": 0.17}, "C15": {"Vzz_1e21_V_per_m2": 4.52, "asymmetry": 0.07}, "H1": {"Vzz_1e21_V_per_m2": 2.92, "asymmetry": 0.09, "isotope": "2H", "quadrupole_coupling_size_MHz": 0.202, "highest_NQR_line_MHz": 0.156}, "H2": {"Vzz_1e21_V_per_m2": 2.6, "asymmetry": 0.17, "isotope": "2H", "quadrupole_coupling_size_MHz": 0.18, "highest_NQR_line_MHz": 0.142}, "H3": {"Vzz_1e21_V_per_m2": 2.89, "asymmetry": 0.09, "isotope": "2H", "quadrupole_coupling_size_MHz": 0.2, "highest_NQR_line_MHz": 0.154}, "H4": {"Vzz_1e21_V_per_m2": 2.8, "asymmetry": 0.03, "isotope": "2H", "quadrupole_coupling_size_MHz": 0.194, "highest_NQR_line_MHz": 0.147}, "H5": {"Vzz_1e21_V_per_m2": 2.66, "asymmetry": 0.09, "isotope": "2H", "quadrupole_coupling_size_MHz": 0.184, "highest_NQR_line_MHz": 0.142}, "H6": {"Vzz_1e21_V_per_m2": 2.8, "asymmetry": 0.08, "isotope": "2H", "quadrupole_coupling_size_MHz": 0.193, "highest_NQR_line_MHz": 0.149}, "H7": {"Vzz_1e21_V_per_m2": 2.78, "asymmetry": 0.03, "isotope": "2H", "quadrupole_coupling_size_MHz": 0.192, "highest_NQR_line_MHz": 0.146}, "H8": {"Vzz_1e21_V_per_m2": 2.95, "asymmetry": 0.11, "isotope": "2H", "quadrupole_coupling_size_MHz": 0.204, "highest_NQR_line_MHz": 0.158}, "H9": {"Vzz_1e21_V_per_m2": 2.95, "asymmetry": 0.1, "isotope": "2H", "quadrupole_coupling_size_MHz": 0.204, "highest_NQR_line_MHz": 0.158}, "H10": {"Vzz_1e21_V_per_m2": 2.77, "asymmetry": 0.03, "isotope": "2H", "quadrupole_coupling_size_MHz": 0.192, "highest_NQR_line_MHz": 0.145}, "H11": {"Vzz_1e21_V_per_m2": 2.73, "asymmetry": 0.08, "isotope": "2H", "quadrupole_coupling_size_MHz": 0.189, "highest_NQR_line_MHz": 0.145}, "H12": {"Vzz_1e21_V_per_m2": 2.65, "asymmetry": 0.08, "isotope": "2H", "quadrupole_coupling_size_MHz": 0.183, "highest_NQR_line_MHz": 0.141}, "H13": {"Vzz_1e21_V_per_m2": 2.75, "asymmetry": 0.08, "isotope": "2H", "quadrupole_coupling_size_MHz": 0.19, "highest_NQR_line_MHz": 0.146}, "H14": {"Vzz_1e21_V_per_m2": 2.71, "asymmetry": 0.1, "isotope": "2H", "quadrupole_coupling_size_MHz": 0.188, "highest_NQR_line_MHz": 0.145}, "H15": {"Vzz_1e21_V_per_m2": 2.68, "asymmetry": 0.07, "isotope": "2H", "quadrupole_coupling_size_MHz": 0.185, "highest_NQR_line_MHz": 0.142}, "H16": {"Vzz_1e21_V_per_m2": 2.74, "asymmetry": 0.07, "isotope": "2H", "quadrupole_coupling_size_MHz": 0.189, "highest_NQR_line_MHz": 0.145}, "O1": {"Vzz_1e21_V_per_m2": -13.4, "asymmetry": 0.37, "isotope": "17O", "quadrupole_coupling_size_MHz": 8.29, "highest_NQR_line_MHz": 2.42}, "O2": {"Vzz_1e21_V_per_m2": 17.2, "asymmetry": 0.72, "isotope": "17O", "quadrupole_coupling_size_MHz": 10.7, "highest_NQR_line_MHz": 2.95}, "O3": {"Vzz_1e21_V_per_m2": 15.7, "asymmetry": 0.36, "isotope": "17O", "quadrupole_coupling_size_MHz": 9.72, "highest_NQR_line_MHz": 2.85}, "O4": {"Vzz_1e21_V_per_m2": 17.3, "asymmetry": 0.74, "isotope": "17O", "quadrupole_coupling_size_MHz": 10.7, "highest_NQR_line_MHz": 2.95}, "N": {"Vzz_1e21_V_per_m2": 3.42, "asymmetry": 0.98, "isotope": "14N", "quadrupole_coupling_size_MHz": 1.69, "highest_NQR_line_MHz": 1.68}}}, "ground_state": {"method": "r²SCAN+rVV10", "program": "dft", "energy_above_hull_meV_per_atom": 203, "magnetic_order": "none"}, "notes_on_the_results": {"notes": ["By Löwdin's projections, N's p orbital along the axis of Vzz holds 1.18 electrons, and the two across it 1.40 each on average. These counts move charge from anions to cations, so they compare only between sites with like neighbours, and to about 0.03 electron. In our tests such counts followed large changes of a gradient, but not always those of about 10%.", "Where the asymmetry is near 1, Vzz's sign and axis say little.", "The remaining notes are on the crystal's structure and ground state.", "Its volume ends 6% smaller and its cell's a ends 7% shorter than in the measured structure from which it began. The calculation leaves out thermal and zero-point expansion."]}, "run_times": {"this_property": ["r²SCAN+rVV10 single point with electric field gradients (72 atoms, 75 k-points): 30 s on 16 vCPUs (Intel Xeon).", "r²SCAN+rVV10 single point (72 atoms, 75 k-points): 55 s on 16 vCPUs (Intel Xeon).", "Together these used 23 vCPU-minutes."]}}